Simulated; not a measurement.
{"material": "amorphous Ga₅₈Sn₄₂ oxide", "family": "amorphous oxide semiconductors", "design": {"base": "Ga", "second": "Sn", "second_percent": 42, "third": null, "third_percent": 0, "fourth": null, "fourth_percent": 0}, "nominal_atomic_percent": {"Ga": 21.4, "O": 63.1, "Sn": 15.5}, "method": "One cell of this glass, which learned potentials quenched from the melt and DFT then relaxed. One cell's values scatter about the glass's. Springs kept the hot anions from pairing. So fast a quench leaves more disorder than a real glass has, and the composition may really crystallise or unmix. VASP then calculated the cells in r²SCAN+rVV10 at one k-point, without spin. A cell counts as relaxed if no force is over 0.15 eV/Å. A learned potential proposes how the ions follow a strain or a field, and directions in which it slides are pinned. That can leave one cell's modulus a fifth too high. The moduli are Voigt's averages, an upper bound. Neighbours are counted within 1.32 times the cation's usual distance to its three nearest anions, and their means are over the cations. The mean bond length averages each kind of bond's median. The formation energy is from the elements' crystals and molecules, whose runs had their own cutoff and k-meshes, with no correction. The electrons' responses are plain r²SCAN's. The spectrum is of independent electrons on a finer mesh, with the empty bands raised by HSE06's shift. Tauc's line is fitted where α is 30,000 to 200,000 per cm, and no gap is given where it ends well below the cells' lowest transitions. The index is at 633 nm, from ε∞ in a finite field, with that spectrum's dispersion.", "check_against_measurements": {"summary": "Against measurements on dense films and bulk glasses of oxides and oxynitrides, this method's mean error, and its root-mean-square error in a change, were: density 1% low and 5% (45 cases); Young's modulus 18% low and 21% (29 cases); index 1% high and 3% (34 cases); dielectric constant κ 3% low and 37% (76 cases); Tauc gap 13% low and 23% (31 cases, and 1 with no value). Over amorphous materials of all sorts, they were 1% high and 2% for 50 bond lengths, and 1% high and 13% for 53 coordination numbers. No formation energy or thermal conductivity was compared.", "properties": {"density": {"bar": "met", "least_change_taken_as_resolved": "12%"}, "Young's modulus": {"bar": "missed, with an error in a change of 21% (23% among films), against a bar of 11% and 64% for predicting no change", "least_change_taken_as_resolved": "26%"}, "refractive index": {"bar": "missed, with an error in a change of 4.1% among films, against a bar of 3.5% and 19% for predicting no change", "least_change_taken_as_resolved": "7%"}, "dielectric constant κ": {"bar": "missed, with an error in a change of 37% (45% among films), against a bar of 15% and 90% for predicting no change", "least_change_taken_as_resolved": "57%"}, "mean bond length": {"bar": "missed, with an error in a change of 2.7% among films, against a bar of 2% and 22% for predicting no change", "least_change_taken_as_resolved": "4%"}, "mean coordination number": {"bar": "missed, with an error in a change of 13% (15% among films), against a bar of 10% and 69% for predicting no change", "least_change_taken_as_resolved": "17%"}}}, "atoms_in_the_cell": {"Ga": 22, "O": 63, "Sn": 15}, "density_g_per_cm3": 5.953, "youngs_modulus_gpa": 128.578, "mean_coordination": 5.108, "mean_bond_length_angstrom": 1.968, "formation_energy_ev_per_atom": -1.895, "bulk_modulus_gpa": 125.107, "shear_modulus_gpa": 48.385, "failures": [], "structure_from_the_learned_potential": {"cubic_cell_side_angstrom": 10.66, "positions_angstrom": {"Ga": [[6.384, 0.282, 9.748], [10.54, 7.766, 10.158], [9.357, 1.722, 10.393], [1.155, 2.636, 5.067], [7.23, 8.707, 1.114], [3.589, 4.938, 0.278], [3.909, 1.783, 0.034], [7.445, 1.118, 2.301], [4.931, 10.129, 2.223], [1.562, 6.257, 5.089], [3.519, 1.891, 3.22], [6.36, 4.517, 2.095], [6.246, 3.693, 9.644], [0.59, 5.344, 7.774], [9.909, 2.247, 7.251], [6.569, 8.494, 6.009], [8.864, 5.948, 5.535], [2.239, 7.036, 1.733], [10.632, 0.709, 2.478], [3.682, 4.521, 4.06], [2.278, 9.885, 4.594], [4.281, 10.599, 7.3]], "O": [[10.604, 1.768, 8.98], [8.889, 8.048, 9.342], [0.231, 2.462, 3.218], [1.933, 4.334, 4.807], [7.731, 6.846, 6.606], [2.746, 0.83, 9.531], [2.171, 4.359, 7.867], [9.384, 7.194, 4.15], [3.834, 9.543, 0.628], [5.528, 1.907, 9.82], [6.156, 0.479, 3.467], [4.02, 6.987, 1.305], [2.333, 1.16, 4.385], [6.59, 10.518, 0.938], [5.633, 10.309, 6.057], [2.757, 9.815, 6.489], [6.374, 7.943, 10.336], [6.906, 2.439, 6.138], [7.986, 9.409, 5.015], [8.88, 0.729, 6.855], [10.65, 5.914, 6.09], [10.048, 6.176, 0.388], [9.13, 0.9, 1.41], [4.268, 1.205, 1.736], [2.867, 3.489, 2.468], [1.231, 8.211, 5.065], [10.396, 9.093, 6.878], [5.302, 4.234, 0.557], [5.133, 5.356, 3.183], [2.885, 3.265, 10.271], [5.307, 7.531, 5.172], [2.665, 8.762, 9.08], [6.007, 8.542, 2.473], [4.58, 2.85, 4.364], [8.207, 0.397, 9.536], [2.677, 6.483, 3.544], [2.545, 6.74, 6.671], [1.143, 8.248, 0.938], [7.304, 9.091, 7.678], [7.951, 3.011, 10.119], [5.063, 9.993, 8.885], [9.872, 4.284, 8.327], [7.404, 3.018, 2.438], [10.262, 4.905, 2.917], [0.195, 9.602, 9.524], [5.236, 7.304, 8.001], [9.991, 3.167, 5.587], [8.905, 8.37, 1.649], [3.575, 9.287, 3.392], [5.214, 4.098, 8.145], [7.958, 4.896, 4.381], [0.348, 10.204, 3.84], [3.834, 1.781, 7.28], [1.882, 5.393, 0.959], [0.697, 6.972, 8.631], [1.099, 1.904, 6.782], [10.292, 3.339, 0.493], [1.346, 0.702, 1.292], [7.694, 5.545, 1.378], [4.398, 4.877, 5.858], [8.608, 1.29, 3.94], [3.639, 6.172, 9.573], [7.353, 5.354, 9.286]], "Sn": [[1.599, 8.39, 7.407], [7.248, 0.65, 5.326], [9.16, 6.492, 2.265], [0.982, 3.844, 1.846], [1.897, 9.983, 10.635], [9.932, 8.949, 4.902], [4.416, 8.125, 9.896], [2.049, 2.411, 8.476], [8.963, 3.302, 3.842], [9.049, 4.687, 10.157], [5.083, 3.053, 6.348], [4.663, 7.378, 3.353], [3.987, 5.698, 7.642], [9.118, 9.839, 8.257], [7.226, 7.213, 8.559]]}}, "structure_relaxed_by_dft": {"cubic_cell_side_angstrom": 10.643, "positions_angstrom": {"Ga": [[6.378, 0.27, 9.724], [10.525, 7.761, 10.152], [9.355, 1.714, 10.388], [1.147, 2.632, 5.055], [7.237, 8.692, 1.11], [3.585, 4.944, 0.283], [3.913, 1.791, 0.026], [7.436, 1.106, 2.296], [4.933, 10.111, 2.226], [1.552, 6.244, 5.077], [3.522, 1.879, 3.216], [6.359, 4.507, 2.095], [6.241, 3.69, 9.622], [0.588, 5.327, 7.756], [9.881, 2.275, 7.255], [6.536, 8.482, 6.016], [8.831, 5.925, 5.523], [2.237, 7.036, 1.735], [10.627, 0.707, 2.476], [3.677, 4.518, 4.043], [2.262, 9.863, 4.59], [4.253, 10.585, 7.305]], "O": [[10.605, 1.75, 8.978], [8.871, 8.047, 9.342], [0.23, 2.461, 3.211], [1.922, 4.332, 4.799], [7.707, 6.84, 6.598], [2.752, 0.823, 9.503], [2.172, 4.35, 7.851], [9.345, 7.179, 4.136], [3.828, 9.522, 0.638], [5.529, 1.903, 9.782], [6.136, 0.481, 3.474], [4.023, 6.962, 1.286], [2.32, 1.154, 4.377], [6.582, 10.5, 0.942], [5.616, 10.3, 6.062], [2.73, 9.802, 6.488], [6.366, 7.916, 10.328], [6.897, 2.442, 6.123], [7.964, 9.389, 5.014], [8.859, 0.743, 6.851], [10.618, 5.909, 6.083], [10.05, 6.159, 0.39], [9.125, 0.871, 1.409], [4.277, 1.207, 1.724], [2.876, 3.487, 2.459], [1.217, 8.186, 5.028], [10.373, 9.07, 6.86], [5.295, 4.218, 0.558], [5.144, 5.358, 3.182], [2.86, 3.265, 10.264], [5.26, 7.519, 5.186], [2.666, 8.742, 9.07], [6.02, 8.513, 2.484], [4.583, 2.843, 4.358], [8.203, 0.395, 9.53], [2.689, 6.475, 3.537], [2.53, 6.739, 6.666], [1.135, 8.255, 0.949], [7.295, 9.093, 7.681], [7.942, 3.0, 10.11], [5.048, 9.963, 8.881], [9.85, 4.245, 8.305], [7.409, 3.003, 2.412], [10.268, 4.908, 2.919], [0.215, 9.593, 9.485], [5.233, 7.302, 7.981], [9.963, 3.191, 5.58], [8.923, 8.362, 1.645], [3.573, 9.266, 3.39], [5.206, 4.103, 8.124], [7.92, 4.883, 4.351], [0.339, 10.193, 3.843], [3.819, 1.791, 7.271], [1.875, 5.396, 0.96], [0.686, 6.954, 8.626], [1.086, 1.903, 6.77], [10.283, 3.333, 0.494], [1.359, 0.719, 1.283], [7.7, 5.531, 1.363], [4.39, 4.882, 5.836], [8.597, 1.281, 3.94], [3.634, 6.164, 9.546], [7.354, 5.344, 9.254]], "Sn": [[1.584, 8.378, 7.413], [7.234, 0.646, 5.324], [9.161, 6.48, 2.254], [0.993, 3.837, 1.839], [1.905, 9.976, 10.618], [9.906, 8.926, 4.89], [4.408, 8.102, 9.894], [2.036, 2.407, 8.467], [8.95, 3.293, 3.835], [9.037, 4.676, 10.147], [5.074, 3.056, 6.336], [4.659, 7.367, 3.353], [3.988, 5.704, 7.616], [9.112, 9.838, 8.242], [7.217, 7.21, 8.551]]}}, "run_times": ["melt and quench on the learned potential PET-MAD-S 1.6 (with VASP's single points, to correct its pressure), 6 runs (100 to 103 atoms): 1,918 to 4,494 s each on 16 vCPUs (AMD EPYC, Intel Xeon).", "r²SCAN+rVV10 relaxation in VASP, 6 runs (100 to 103 atoms): 558 to 1,093 s each on 16 vCPUs (AMD EPYC, Intel Xeon).", "r²SCAN response to a field in VASP, 4 runs (103 atoms): 1,907 to 2,871 s each on 16 vCPUs (AMD EPYC, Intel Xeon).", "r²SCAN+rVV10 force constants in VASP, 4 runs (103 atoms): 1,422 to 2,067 s each on 16 vCPUs (AMD EPYC, Intel Xeon).", "r²SCAN+rVV10 elastic constants in VASP, 6 runs (100 to 103 atoms): 2,081 to 3,850 s each on 16 vCPUs (AMD EPYC, Intel Xeon).", "HSE06 levels in VASP, 4 runs (103 atoms): 339 to 409 s each on 16 vCPUs (AMD EPYC, Intel Xeon).", "r²SCAN optical spectrum in VASP, 4 runs (103 atoms): 1,711 to 2,280 s each on 16 vCPUs (AMD EPYC)."]}